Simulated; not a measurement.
{"formula": "La2Mg4NiPt", "space_group": "Amm2", "property": "orbital make-up of the electronic states", "method": {"name": "r²SCAN, with Löwdin's projections of the states", "program": "our DFT code", "known_error": "In our tests on 61 crystals, our DFT code and VASP agreed within 0.05 eV on a centre and 1 point on a share nine times in ten, but another choice of orbitals often changes a share by 10 to 60% of itself, and typically moves a centre by 0.1 eV, or by 0.3 for an early metal's d and 0.7 for a metal's p."}, "notes": ["Our DFT code projects the states on free atoms' orbitals, made orthogonal by Löwdin's method, and our own script averages over energy, so counts and shares are approximate.", "A shell's centre is the mean energy of the middle 80% of its filled states, over all its element's atoms, and its marks are the means around their 10% and 90% points. Its count includes its share of the bonds, so a formally empty shell has one too.", "Energies are from the Fermi level, and states are counted down to −12 eV, or −17 for La 5d. A shell may have gaps between its marks, so its centre is a mean and needn't be a level. Weight in a distant band can pull a mark far out, and the centre too.", "Densities of states are of both spins, and are converged to about 5%, except beside narrow peaks and in dips. Those at the Fermi level are averaged over about 0.1 eV, so beside a steep edge they take in its tail.", "The rest of the states lies in shells that aren't named, such as most elements' outer s, or in no orbital, as between the atoms. Most metals' empty p shells aren't projected on, so their neighbours' counts and shares take in part of that weight.", "The d shell of La is wide enough to take in part of the neighbours' states, so its weight in the filled states and at the Fermi level can be too high.", "The f shell of La is empty in the free atom, so its count is mixed in from other states, and its weight in the filled states and at the Fermi level depends much on the projection.", "These states are calculated without spin–orbit coupling, which would split Pt 5d."], "values": {"filled_shells": {"La 5d": {"electrons_per_atom": 2.7, "centre_eV": -1.89, "lower_mark_eV": -4.1, "upper_mark_eV": -0.3}, "La 4f": {"electrons_per_atom": 0.2, "centre_eV": -1.41, "lower_mark_eV": -3.6, "upper_mark_eV": -0.2}, "Ni 3d": {"electrons_per_atom": 9.0, "centre_eV": -1.58, "lower_mark_eV": -2.1, "upper_mark_eV": -1.0}, "Pt 5d": {"electrons_per_atom": 9.2, "centre_eV": -3.52, "lower_mark_eV": -4.1, "upper_mark_eV": -2.6}}, "states_at_the_fermi_level_per_eV_per_atom": 0.55, "mean_states_per_eV_per_atom_in_ranges_from_the_fermi_level": {"−1.5 to 0 eV": 0.72, "−0.3 to 0 eV": 0.6, "0 to 0.3 eV": 0.48, "0 to 1.5 eV": 0.62}, "shares_at_the_fermi_level_percent": {"La 5d": 46, "Ni 3d": 8, "La 4f": 5, "Pt 5d": 3, "the rest": 38}, "states_at_the_fermi_level_per_eV_per_atom_of_its_element": {"La 5d": 1.0, "La 4f": 0.11, "Ni 3d": 0.36, "Pt 5d": 0.13}}, "structure": {"cell": {"a": 8.291, "b": 4.296, "c": 10.303}, "sites": [["La", "2a", 0, 0, 0], ["La", "2b", 0.5, 0, 0.1167], ["Mg", "4c", 0.1914, 0, 0.7128], ["Mg", "4c", 0.3009, 0, 0.3991], ["Ni", "2a", 0, 0, 0.277], ["Pt", "2b", 0.5, 0, 0.8314]], "relaxed_in": "r²SCAN", "starting_structure": "a calculated one from the Open Quantum Materials Database"}, "ground_state": {"method": "r²SCAN", "program": "our DFT code", "energy_above_hull_meV_per_atom": 3, "magnetic_order": "none"}, "notes_on_the_results": {"notes": ["Within 1.5 eV of the Fermi level the density of states, per eV and atom and averaged over about 0.1 eV, is highest (2.10) at the lower end of that range. Within 1.5 eV of the Fermi level it is lowest (0.35) at +1.20 eV."]}, "run_times": {"this_property": ["Our DFT code, r²SCAN single point with density of states (8 atoms, 405 k-points, 2,312-point k-mesh for the density of states): 52 s on 16 vCPUs (AMD EPYC)."]}}